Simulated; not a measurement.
{"formula": "Mn7PtN2", "space_group": "P4/mmm", "property": "orbital make-up of the electronic states", "method": {"name": "r²SCAN, with Löwdin's projections of the states", "program": "our DFT code", "known_error": "In our tests on 61 crystals, our DFT code and VASP agreed within 0.05 eV on a centre and 1 point on a share nine times in ten, but another choice of orbitals often changes a share by 10 to 60% of itself, and typically moves a centre by 0.1 eV, or by 0.3 for an early metal's d and 0.7 for a metal's p."}, "notes": ["Our DFT code projects the states on free atoms' orbitals, made orthogonal by Löwdin's method, and our own script averages over energy, so counts and shares are approximate.", "A shell's centre is the mean energy of the middle 80% of its filled states, over all its element's atoms, and its marks are the means around their 10% and 90% points. Its count includes its share of the bonds, so a formally empty shell has one too.", "What a shell has below the lowest energy that is counted, as in the 2s bands of N, O and F, is left out, so its count can be short.", "Energies are from the Fermi level, and states are counted down to −12 eV. A shell may have gaps between its marks, so its centre is a mean and needn't be a level. Weight in a distant band can pull a mark far out, and the centre too.", "Densities of states are of both spins, and are converged to about 5%, except beside narrow peaks and in dips. Those at the Fermi level are averaged over about 0.1 eV, so beside a steep edge they take in its tail.", "The rest of the states lies in shells that aren't named, such as most elements' outer s, or in no orbital, as between the atoms. Most metals' empty p shells aren't projected on, so their neighbours' counts and shares take in part of that weight.", "These states are calculated without spin–orbit coupling, which would split Pt 5d.", "The remaining notes are on the crystal's structure and ground state.", "r²SCAN can give a metal moments that are too large, or that the real one lacks, and can choose the wrong order.", "r²SCAN's large moments on Mn made several metals' volumes over 5% too large in our tests."], "caution": "The crystal's structure or ground state is in some doubt; see the notes after the results.", "structure": {"cell": {"a": 4.002, "c": 7.886}, "sites": [["Mn", "1a", 0, 0, 0], ["Mn", "1b", 0, 0, 0.5], ["Mn", "1c", 0.5, 0.5, 0], ["Mn", "4i", 0, 0.5, 0.2568], ["Pt", "1d", 0.5, 0.5, 0.5], ["N", "2g", 0, 0, 0.2505]], "relaxed_in": "r²SCAN", "starting_structure": "a calculated one, made by putting other elements into a structure from the Materials Project or the Crystallography Open Database and relaxing it with the learned potential PET-OMat"}, "values": {"filled_shells": {"Mn 3d": {"electrons_per_atom": 5.5, "centre_eV": -3.44, "lower_mark_eV": -5.6, "upper_mark_eV": -1.4}, "Pt 5d": {"electrons_per_atom": 9.1, "centre_eV": -3.61, "lower_mark_eV": -5.1, "upper_mark_eV": -1.8}, "N 2p": {"electrons_per_atom": 4.4, "centre_eV": -6.35, "lower_mark_eV": -8.0, "upper_mark_eV": -2.8}}, "states_at_the_fermi_level_per_eV_per_atom": 0.5, "mean_states_per_eV_per_atom_in_ranges_from_the_fermi_level": {"−1.5 to 0 eV": 0.44, "−0.3 to 0 eV": 0.4, "0 to 0.3 eV": 0.45, "0 to 1.5 eV": 0.94}, "shares_at_the_fermi_level_percent": {"Mn 3d": 74, "Pt 5d": 7, "N 2p": 2, "the rest": 17}, "states_at_the_fermi_level_per_eV_per_atom_of_its_element": {"Mn 3d": 0.53, "Pt 5d": 0.33, "N 2p": 0.061}}, "ground_state": {"method": "r²SCAN", "program": "our DFT code", "energy_above_hull_meV_per_atom": 8, "magnetic_order": "antiferromagnetic", "kind_of_order_is_decided_in_this_method": false}, "notes_on_the_results": {"notes": ["Within 1.5 eV of the Fermi level the density of states, per eV and atom and averaged over about 0.1 eV, is highest (1.49) at +1.05 eV. Within 1.5 eV of the Fermi level it is lowest (0.27) at −0.40 eV.", "The remaining notes are on the crystal's structure and ground state.", "The magnetic order is undecided, since the lowest states are too close to rank with confidence.", "In its magnetic order, a distortion shifts atoms by up to 0.03 Å, which is averaged out in the structure that is given."]}, "run_times": {"this_property": ["Our DFT code, r²SCAN single point with density of states (20 atoms, 243 k-points, 1,280-point k-mesh for the density of states, spin-polarised): 1.9 min on 16 vCPUs (AMD EPYC)."]}}